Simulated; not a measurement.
{"formula": "ScCu4Si2", "space_group": "R-3m", "property": "electric field gradients and quadrupole couplings", "method": {"name": "r²SCAN", "program": "dft", "known_error": "In our tests on 74 crystals, 83 quadrupole couplings of various elements lay typically 10% from the measured ones, and within 25% four times in five, though small ones can be far off."}, "notes": ["The gradients are for atoms at rest. Vzz is the tensor's principal value of largest size. A coupling is the size of eQVzz/h, for the isotope's tabulated quadrupole moment Q (Stone, IAEA, INDC(NDS)-0833, 2021). A site's number counts its element's sites in the structure's order."], "caution": "Some of these results are doubtful; see the notes after them.", "structure": {"cell": {"a": 3.984, "c": 21.173}, "sites": [["Sc", "3a", 0, 0, 0], ["Cu", "6c", 0, 0, 0.1384], ["Cu", "6c", 0, 0, 0.4267], ["Si", "6c", 0, 0, 0.2525]], "relaxed_in": "r²SCAN", "starting_structure": "a calculated one from the Alexandria database"}, "values": {"sites": {"Sc": {"Vzz_1e21_V_per_m2": -1.81, "asymmetry": 0.0, "isotope": "45Sc", "quadrupole_coupling_size_MHz": 9.61, "highest_NQR_line_MHz": 2.06}, "Cu1": {"Vzz_1e21_V_per_m2": 0.44, "asymmetry": 0.0, "Vzz_axis": "along c (towards a neighbouring Si)", "isotope": "63Cu", "quadrupole_coupling_size_MHz": 2.34, "highest_NQR_line_MHz": 1.17}, "Cu2": {"Vzz_1e21_V_per_m2": 2.28, "asymmetry": 0.0, "Vzz_axis": "along c", "isotope": "63Cu", "quadrupole_coupling_size_MHz": 12.1, "highest_NQR_line_MHz": 6.05}, "Si": {"Vzz_1e21_V_per_m2": -0.02}}}, "ground_state": {"method": "r²SCAN", "program": "dft", "energy_above_hull_meV_per_atom": 65, "magnetic_order": "none"}, "notes_on_the_results": {"notes": ["At Cu1, a coarser mesh of k-points changes the gradient by 5%.", "By Löwdin's projections, Cu1's d orbitals hold 9.74 electrons, and dxy + dx²−y² − (dxz + dyz)/2 − dz² is +0.03, with z along the axis of Vzz; Cu2's d orbitals hold 9.72 electrons, and dxy + dx²−y² − (dxz + dyz)/2 − dz² is −0.09, with z along the axis of Vzz. These counts move charge from anions to cations, so they compare only between sites with like neighbours, and to about 0.03 electron. A positive imbalance makes Vzz more positive, but uneven p orbitals, which aren't counted, often outweigh it.", "At Sc and Si, a coarser mesh of k-points may change the gradient by up to a quarter, or by 0.04 × 10²¹ V/m² where it is small.", "At Si the asymmetry comes out as 0.00. Only Vzz is given as a value, and it shows only that the gradient is near zero, since in a metal so small a one may be mostly the k-mesh's noise.", "The remaining notes are on the crystal's structure and ground state.", "Another structure of this formula, one from Alexandria in space group P4_2/mnm, lies 52 meV per atom below the crystal."]}, "run_times": {"this_property": ["r²SCAN single point with electric field gradients (7 atoms, 4,624 k-points): 13 s on 16 vCPUs (AMD EPYC).", "r²SCAN single point with electric field gradients (7 atoms, 2,048 k-points): 36 s on 4 vCPUs (Intel Xeon).", "r²SCAN single point (7 atoms, 1,323 k-points): 36 s on 4 vCPUs (Intel Xeon).", "Together these used 8.3 vCPU-minutes."]}}